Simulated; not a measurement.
{"material": "amorphous SiO₂/largely crystalline HfO₂ with an oxide layer of 75% Y and 25% B", "family": "dipole layers between amorphous silica and largely crystalline hafnia", "design": {"dopant": "Y", "codopant": "B", "share": 25}, "added_cations_1e14_per_cm2": {"B": 1.81, "Y": 5.44}, "method": "Learned potentials made this structure. NEP89 quenched the two films, and PET-MAD relaxed them, and then, with every mass set to 25 u, melted the middle of the stack at 5000 K, held it at 3200 K for 4.5 ps, cooled it to 1400 K in 9 ps and then to 100 K, and relaxed it. r²SCAN at 500 eV (PAW, Γ point, dipole correction) then relaxed it for up to 12 steps, towards 0.12 eV/Å. Atoms tagged 0 stayed where the potentials put them, and those tagged 2 moved as one body. The undoped stacks' and crystalline oxides' values were calculated beforehand in the DFT code, with the same PAW files. A threshold shift is the vacuum step of a blank, which is the same stack with a layer of HfO₂, less this stack's.", "check_against_measurements": "This method missed its check: for six elements, differences between mean shifts were 0.32 V off, where 0.25 was allowed and predicting no change gives 0.44. That supports a large change's direction, and not its size. The other quantities are unchecked. No measured shift was compared for B. Measured with Y alone, in other stacks: −0.14 V for 0.1 nm of its oxide, and −0.22 V for 0.7 nm (Zheng et al., IEEE Transactions on Electron Devices, 2022).", "limits": "There is no silicon channel, gate metal or fixed charge, and the layer was put at the interface by hand. The potentials have no explicit long-range electrostatics. PET-MAD's energies favour large dipoles more than r²SCAN's do, so it probably exaggerates differences between layers. The slab's free faces can set its gap. The melt's height is fixed by an assumed volume for each oxide, which the added thickness mostly repeats.", "note": "This is one small glass. Its step scatters from glass to glass by 0.6 to 1.2 V, depending on the layer, so only the mean of many is a prediction. A state's shares are as the DFT code divides it among the atoms, and another division would give other shares.", "zero_of_the_shifts": "The blank only adds HfO₂ to HfO₂, which should shift nothing, yet its vacuum step lies 0.26 ± 0.05 V from that of the stack with no layer, for an unknown cause. So the zero of these shifts is unsure by about that much, and those from the blank were mostly more negative than the measured ones.", "threshold_shift_of_all_cells_V": {"mean": -0.289, "standard_error": 0.069, "cells": 127, "mean_from_the_stack_with_no_layer": -0.021}, "r2SCAN": {"vacuum_step_hafnia_less_silica_eV": -0.718, "slab_gap_eV": 4.225, "highest_filled_state_shares": {"Si": 0.0, "O": 0.95, "Hf": 0.03, "Y": 0.01, "B": 0.0}, "lowest_empty_state_shares": {"Si": 0.0, "O": 0.46, "Hf": 0.51, "Y": 0.01, "B": 0.0}, "threshold_shift_V": -0.822, "largest_force_left_eV_per_angstrom": 0.113, "dopants": {"B": {"effective_coordination_number": 2.99, "oxygen_bond_angstrom": 1.379, "share_of_its_oxygens_on_Si": 0.0, "share_of_its_oxygens_on_Hf": 0.83}, "Y": {"effective_coordination_number": 5.39, "oxygen_bond_angstrom": 2.279, "share_of_its_oxygens_on_Si": 0.31, "share_of_its_oxygens_on_Hf": 0.76}}, "Si_O_Si_bridges": 42, "oxygens_on_one_Si": 12, "O_O_bonds": 0}, "structure_from_the_learned_potentials": {"cell_angstrom": [10.5, 10.5, 30.0], "elements": "Si O Si O O O O Si Si Si O Si Si O O O O O Si O O O Si Si O O Si O O Si Si O Si O O O O O Si O O Si O O O O O Si Si O O O O Si Si O O O O O O Si Si O O O O Si O Si O O O Hf Hf O Hf Hf O Hf Hf O O O O O O O O O Hf Hf Hf O O O O O O O Hf Hf Hf Hf O O O O Hf O O O Hf O O Hf O O O O O Hf O O O O O Hf O O O O Hf O Hf Hf Hf Hf O O O O O Hf Y Y O O O O O O O O O O O O Y B Y Y B Y", "tags": "11111001000011011001110101010110000100111000010100101100000111001011101122211121121121111122211112121112121211111212221211212212111211111211122111111111111111111111", "positions_angstrom": [[6.431, 6.778, 10.111], [9.665, 0.016, 10.437], [1.975, 4.529, 11.013], [6.973, 1.263, 12.583], [7.155, 0.404, 10.106], [4.228, 0.771, 6.414], [3.615, 0.023, 8.768], [10.32, 6.471, 10.574], [8.544, 1.323, 6.53], [1.654, 8.799, 7.034], [7.317, 7.693, 6.511], [6.32, 3.353, 6.566], [5.654, 7.559, 16.919], [7.433, 3.017, 10.359], [10.498, 6.438, 8.955], [6.283, 5.639, 11.219], [9.166, 5.61, 11.332], [3.289, 8.769, 6.865], [4.272, 9.977, 7.383], [7.098, 8.044, 10.864], [2.291, 1.269, 13.182], [6.064, 1.777, 15.285], [1.027, 1.058, 6.245], [6.007, 3.211, 9.526], [3.034, 5.487, 8.431], [5.248, 2.197, 10.616], [7.544, 6.204, 7.154], [10.171, 8.008, 10.987], [8.376, 9.32, 8.394], [6.78, 1.65, 11.052], [8.608, 5.45, 12.899], [3.107, 3.1, 7.54], [0.102, 6.146, 7.375], [7.594, 2.522, 5.981], [7.888, 10.376, 6.114], [7.64, 4.144, 13.159], [9.104, 5.886, 6.847], [1.35, 9.315, 8.576], [2.021, 0.06, 12.101], [0.011, 2.574, 13.946], [1.224, 5.938, 11.178], [2.081, 4.222, 8.075], [1.308, 1.248, 7.851], [0.946, 4.78, 7.068], [2.177, 1.953, 5.467], [2.185, 3.347, 14.981], [8.712, 1.345, 8.174], [7.258, 8.22, 12.5], [7.343, 9.203, 7.114], [6.665, 4.953, 6.573], [5.898, 8.769, 13.171], [1.139, 9.95, 5.987], [7.729, 6.821, 13.209], [4.15, 5.619, 9.563], [8.544, 0.18, 9.298], [5.803, 9.532, 7.506], [6.145, 2.661, 8.044], [0.892, 7.412, 6.726], [7.179, 6.339, 8.732], [9.843, 5.341, 13.939], [1.56, 3.806, 9.596], [1.585, 2.676, 13.595], [2.012, 0.276, 8.962], [4.918, 3.121, 5.729], [3.563, 4.986, 10.975], [10.025, 1.533, 5.885], [1.892, 0.6, 10.555], [9.823, 9.418, 11.64], [5.267, 4.556, 9.159], [3.613, 2.255, 6.24], [4.846, 7.067, 9.657], [8.518, 9.296, 12.599], [2.007, 9.813, 22.684], [9.013, 8.142, 23.814], [0.274, 5.705, 22.206], [10.136, 6.16, 20.191], [9.007, 2.886, 21.511], [2.212, 2.369, 17.45], [9.023, 4.716, 22.712], [3.517, 5.057, 15.647], [5.567, 7.437, 19.837], [7.264, 6.897, 23.942], [6.884, 8.49, 16.408], [7.137, 1.208, 21.346], [5.511, 1.749, 23.389], [2.289, 9.806, 18.854], [7.35, 6.432, 20.301], [7.025, 0.849, 17.808], [0.333, 2.974, 17.179], [5.349, 2.283, 19.49], [3.754, 0.414, 23.221], [7.255, 0.413, 23.233], [5.511, 8.15, 23.808], [0.426, 8.976, 20.411], [3.753, 3.837, 21.168], [9.162, 7.768, 18.187], [1.872, 2.084, 19.396], [3.766, 9.336, 24.524], [1.245, 0.466, 16.602], [9.014, 1.746, 23.404], [8.196, 9.517, 17.497], [0.722, 0.349, 19.584], [2.45, 8.102, 20.082], [3.774, 5.708, 22.204], [6.202, 6.509, 18.043], [2.013, 1.75, 23.386], [7.133, 3.59, 17.777], [2.002, 7.243, 22.008], [5.534, 2.466, 17.549], [3.857, 1.251, 21.406], [3.709, 3.729, 17.306], [4.766, 2.589, 13.456], [2.083, 2.808, 21.587], [5.524, 4.722, 22.701], [9.097, 3.074, 19.425], [0.253, 0.412, 23.232], [5.504, 7.242, 22.002], [3.763, 6.895, 23.945], [3.833, 1.093, 17.248], [0.259, 9.332, 24.533], [5.301, 4.034, 15.214], [3.13, 9.671, 16.896], [7.253, 9.334, 24.533], [1.718, 7.217, 18.488], [2.023, 4.72, 22.703], [0.264, 6.891, 23.951], [7.239, 3.839, 21.172], [7.279, 5.706, 22.204], [0.324, 3.74, 21.331], [4.322, 8.979, 20.322], [3.818, 6.444, 20.223], [5.513, 9.814, 22.672], [8.771, 2.228, 17.65], [9.518, 0.348, 18.629], [10.489, 4.311, 15.569], [9.211, 7.956, 20.17], [5.482, 2.851, 21.604], [2.01, 8.145, 23.813], [2.111, 8.268, 15.822], [4.647, 8.525, 17.815], [0.257, 1.193, 21.348], [9.016, 7.238, 22.006], [9.007, 9.809, 22.687], [0.582, 7.243, 16.947], [5.008, 0.326, 13.52], [3.579, 7.978, 14.085], [1.799, 3.603, 12.288], [7.233, 9.004, 19.464], [10.156, 9.131, 16.447], [0.58, 9.921, 12.524], [3.254, 9.581, 12.457], [4.194, 9.766, 15.188], [1.618, 5.657, 16.017], [8.715, 3.323, 15.87], [4.692, 6.8, 15.852], [9.278, 0.689, 16.088], [3.671, 5.766, 13.757], [9.749, 5.657, 16.904], [8.336, 5.28, 18.599], [5.361, 2.782, 14.671], [8.352, 2.189, 14.15], [5.717, 0.171, 19.958], [10.47, 10.469, 16.317], [5.333, 4.672, 12.795]]}, "structure_after_r2SCAN": {"cell_angstrom": [10.5, 10.5, 30.0], "elements": "Si O Si O O O O Si Si Si O Si Si O O O O O Si O O O Si Si O O Si O O Si Si O Si O O O O O Si O O Si O O O O O Si Si O O O O Si Si O O O O O O Si Si O O O O Si O Si O O O Hf Hf O Hf Hf O Hf Hf O O O O O O O O O Hf Hf Hf O O O O O O O Hf Hf Hf Hf O O O O Hf O O O Hf O O Hf O O O O O Hf O O O O O Hf O O O O Hf O Hf Hf Hf Hf O O O O O Hf Y Y O O O O O O O O O O O O Y B Y Y B Y", "tags": "11111001000011011001110101010110000100111000010100101100000111001011101122211121121121111122211112121112121211111212221211212212111211111211122111111111111111111111", "positions_angstrom": [[6.409, 6.888, 10.05], [9.692, 0.069, 10.407], [1.975, 4.622, 10.99], [7.021, 1.395, 12.562], [7.178, 0.439, 10.12], [4.228, 0.771, 6.414], [3.615, 0.023, 8.768], [10.293, 6.548, 10.557], [8.544, 1.323, 6.53], [1.654, 8.799, 7.034], [7.317, 7.693, 6.511], [6.32, 3.353, 6.566], [5.572, 8.004, 16.777], [7.427, 3.089, 10.322], [10.498, 6.438, 8.955], [6.219, 5.771, 11.159], [9.06, 5.769, 11.261], [3.289, 8.769, 6.865], [4.272, 9.977, 7.383], [7.056, 8.172, 10.784], [2.175, 1.44, 13.21], [6.084, 2.053, 15.176], [1.027, 1.058, 6.245], [5.986, 3.236, 9.514], [3.034, 5.487, 8.431], [5.263, 2.188, 10.586], [7.544, 6.204, 7.154], [10.217, 8.093, 10.953], [8.376, 9.32, 8.394], [6.816, 1.718, 11.025], [8.507, 5.65, 12.826], [3.107, 3.1, 7.54], [0.102, 6.146, 7.375], [7.594, 2.522, 5.981], [7.888, 10.376, 6.114], [7.568, 4.344, 13.107], [9.104, 5.886, 6.847], [1.35, 9.315, 8.576], [1.986, 0.254, 12.089], [-0.035, 2.871, 13.913], [1.169, 5.99, 11.182], [2.081, 4.222, 8.075], [1.308, 1.248, 7.851], [0.946, 4.78, 7.068], [2.177, 1.953, 5.467], [2.167, 3.609, 14.971], [8.712, 1.345, 8.174], [7.197, 8.396, 12.416], [7.343, 9.203, 7.114], [6.665, 4.953, 6.573], [5.859, 9.005, 13.055], [1.139, 9.95, 5.987], [7.564, 6.976, 13.141], [4.164, 5.676, 9.532], [8.544, 0.18, 9.298], [5.803, 9.532, 7.506], [6.145, 2.661, 8.044], [0.892, 7.412, 6.726], [7.179, 6.339, 8.732], [9.776, 5.652, 13.822], [1.567, 3.839, 9.605], [1.543, 2.888, 13.62], [2.012, 0.276, 8.962], [4.918, 3.121, 5.729], [3.551, 5.115, 10.955], [10.025, 1.533, 5.885], [1.861, 0.719, 10.522], [9.848, 9.488, 11.621], [5.246, 4.571, 9.151], [3.613, 2.255, 6.24], [4.838, 7.139, 9.538], [8.524, 9.373, 12.543], [1.974, 10.397, 22.512], [8.98, 8.726, 23.642], [0.241, 6.289, 22.033], [10.118, 6.718, 20.027], [8.978, 3.464, 21.37], [2.166, 2.801, 17.301], [8.99, 5.3, 22.539], [3.437, 5.432, 15.6], [5.517, 7.996, 19.667], [7.231, 7.481, 23.77], [6.775, 8.961, 16.245], [7.117, 1.788, 21.18], [5.479, 2.334, 23.216], [2.237, 10.364, 18.7], [7.328, 7.018, 20.137], [6.96, 1.339, 17.684], [0.253, 3.361, 17.066], [5.302, 2.823, 19.318], [3.722, 0.998, 23.049], [7.223, 0.998, 23.06], [5.478, 8.734, 23.635], [0.386, 9.518, 20.272], [3.718, 4.415, 20.999], [9.097, 8.246, 18.004], [1.829, 2.586, 19.258], [3.733, 9.92, 24.352], [1.162, 0.876, 16.412], [8.981, 2.33, 23.232], [8.102, 9.99, 17.323], [0.641, 0.87, 19.447], [2.405, 8.654, 19.905], [3.741, 6.292, 22.032], [6.165, 6.989, 17.905], [1.98, 2.334, 23.214], [7.069, 4.075, 17.626], [1.97, 7.827, 21.835], [5.48, 2.959, 17.371], [3.838, 1.823, 21.237], [3.611, 4.199, 17.28], [4.742, 2.835, 13.37], [2.048, 3.376, 21.397], [5.491, 5.306, 22.529], [9.047, 3.573, 19.284], [0.22, 0.996, 23.059], [5.472, 7.826, 21.829], [3.731, 7.479, 23.772], [3.772, 1.539, 17.029], [0.226, 9.916, 24.36], [5.165, 4.228, 15.222], [3.032, 10.105, 16.742], [7.22, 9.919, 24.36], [1.651, 7.793, 18.291], [1.99, 5.304, 22.53], [0.231, 7.475, 23.779], [7.209, 4.431, 20.98], [7.246, 6.29, 22.032], [0.292, 4.315, 21.163], [4.275, 9.546, 20.147], [3.767, 7.009, 20.049], [5.48, 10.399, 22.5], [8.702, 2.695, 17.55], [9.456, 0.793, 18.472], [10.405, 4.697, 15.484], [9.168, 8.484, 19.982], [5.448, 3.433, 21.425], [1.977, 8.729, 23.64], [2.022, 8.683, 15.653], [4.541, 8.935, 17.677], [0.186, 1.765, 21.181], [8.984, 7.823, 21.834], [8.974, 10.393, 22.514], [0.493, 7.69, 16.776], [5.024, 0.56, 13.431], [3.494, 8.276, 13.996], [1.85, 3.736, 12.289], [7.166, 9.532, 19.277], [10.065, 9.553, 16.234], [0.593, 10.016, 12.507], [3.274, 9.843, 12.387], [4.179, 10.06, 15.095], [1.551, 6.049, 15.874], [8.634, 3.739, 15.749], [4.632, 7.158, 15.753], [9.188, 1.109, 15.946], [3.633, 6.06, 13.688], [9.678, 6.076, 16.786], [8.227, 5.778, 18.463], [5.311, 3.014, 14.594], [8.312, 2.446, 14.121], [5.685, 0.73, 19.83], [10.391, 10.886, 16.144], [5.279, 4.936, 12.79]]}, "run_times": ["melt and quench of 2 cells with the learned potential PET-MAD, 64 runs (164 atoms): 1,966 to 5,581 s each on 4 vCPUs (AMD EPYC, Intel Xeon).", "r²SCAN relaxation, 127 runs (164 atoms): 121 to 955 s each on 16 vCPUs (AMD EPYC, Intel Xeon).", "HSE06 single point, 4 runs (164 atoms): 541 to 671 s each on 16 vCPUs (AMD EPYC)."]}